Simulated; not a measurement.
{"formula": "SrCa2BiN", "space_group": "P4/mmm", "property": "phonon spectrum", "method": {"name": "harmonic phonons by finite displacements in r²SCAN+rVV10", "program": "The DFT code for the forces and phonopy 4.13 for the interpolation, with our own scripts for the force constants and sums", "known_error": "In our tests of r²SCAN on insulators without moments, the highest optical frequency at Γ, without any longitudinal shift, was typically 1.3% from the measured one (91 crystals) and the entropy at 298 K 1.2% (62), with nine in ten within about 6 and 4%, but one soft polar mode was 30% too low."}, "notes": ["The force constants are from frozen waves at 7 distinct wavevectors, on a superlattice that is at least 13 Å across.", "The LO–TO splitting is from Born charges and ε∞ found by perturbation theory with r²SCAN.", "The optical frequencies at Γ are without the shift of the longitudinal modes.", "The sums over the modes are given whether or not the crystal survives to each temperature, and leave out anharmonicity and thermal expansion.", "An instability between the calculated wavevectors could be missed, as could a weak one to a uniform strain.", "The Debye temperature is that of a Debye spectrum with the same mean frequency, and can lie far from the usual one, which rests on the sound waves.", "The dispersion's lines are in the reciprocal axes of the conventional cell, and run from Γ up to the wave that doubles the primitive cell. A point with * is interpolated, which is least sure for the lowest branches, and can make a real mode imaginary. At ζ = 0 the longitudinal modes have their shift for that direction.", "The vibrations are calculated without spin–orbit coupling, which can shift them with such heavy atoms.", "The remaining notes are on the crystal's structure and ground state.", "The ground state's two gaps alone don't show whether spin–orbit coupling has inverted the bands.", "Without spin–orbit coupling, the gap in r²SCAN+rVV10 of a compound of Pb, Bi or Po can be far wider than the real one, as it is in PbTe and Bi₂Te₃.", "With spin–orbit coupling a gap in r²SCAN+rVV10 is usually too narrow, unless the bands are inverted, so it needn't be nearer the real one than the gap without."], "values": {"has_imaginary_modes": false, "highest_frequency_cm-1": 465, "optical_frequencies_at_gamma_cm-1": [75, 98, 98, 119, 119, 133, 198, 227, 227, 270, 270, 319], "highest_longitudinal_frequency_at_gamma_cm-1": 407, "frequencies_at_zone_boundary_cm-1": {"A": [54, 54, 63, 64, 91, 91, 136, 165, 174, 174, 200, 299, 398, 398, 422], "X": [56, 71, 84, 84, 95, 120, 146, 152, 163, 183, 208, 239, 281, 332, 435], "M": [56, 59, 69, 69, 125, 125, 142, 146, 146, 165, 243, 300, 326, 376, 376], "Z": [58, 58, 70, 96, 96, 124, 124, 135, 172, 178, 223, 223, 291, 291, 465], "R": [62, 70, 73, 81, 115, 139, 140, 144, 151, 193, 204, 265, 282, 378, 411]}, "dispersion_cm-1": {"(ζ, 0, 0)": {"ζ = 0": [0, 0, 0, 75, 98, 110, 119, 121, 133, 198, 227, 228, 270, 319, 375], "ζ = 1/8*": [23, 25, 37, 76, 100, 118, 121, 122, 134, 196, 225, 230, 272, 321, 385], "ζ = 1/4*": [41, 47, 64, 78, 101, 120, 132, 137, 137, 191, 220, 233, 275, 325, 407], "ζ = 3/8*": [52, 64, 79, 82, 98, 120, 143, 145, 156, 186, 212, 237, 279, 330, 427], "ζ = 1/2": [56, 71, 84, 84, 95, 120, 146, 152, 163, 183, 208, 239, 281, 332, 435]}, "(ζ, ζ, 0)": {"ζ = 0": [0, 0, 0, 75, 98, 110, 119, 121, 133, 198, 227, 228, 270, 319, 375], "ζ = 1/8*": [29, 31, 53, 77, 100, 117, 118, 134, 134, 194, 217, 237, 294, 322, 379], "ζ = 1/4*": [51, 52, 79, 90, 98, 115, 116, 139, 183, 184, 194, 259, 327, 338, 384], "ζ = 3/8*": [57, 63, 76, 77, 116, 121, 122, 144, 166, 172, 227, 286, 328, 367, 381], "ζ = 1/2": [56, 59, 69, 69, 125, 125, 142, 146, 146, 165, 243, 300, 326, 376, 376]}, "(0, 0, ζ)": {"ζ = 0": [0, 0, 0, 98, 98, 99, 119, 119, 133, 201, 227, 227, 270, 270, 407], "ζ = 1/8*": [23, 23, 35, 98, 98, 106, 120, 120, 133, 201, 227, 227, 273, 273, 416], "ζ = 1/4*": [42, 42, 58, 98, 98, 121, 121, 127, 134, 198, 225, 225, 281, 281, 436], "ζ = 3/8*": [54, 54, 67, 97, 97, 123, 123, 134, 153, 190, 224, 224, 288, 288, 457], "ζ = 1/2": [58, 58, 70, 96, 96, 124, 124, 135, 172, 178, 223, 223, 291, 291, 465]}}, "density_of_states": {"bin_width_cm-1": 25, "percent_of_modes": [0, 2, 16, 12, 13, 8, 9, 10, 4, 3, 3, 4, 2, 4, 3, 5, 3, 1, 0]}, "mean_frequency_cm-1": 177, "mean_frequency_by_element_cm-1": {"Sr": 128, "Ca": 169, "Bi": 70, "N": 351}, "debye_temperature_of_the_mean_frequency_K": 340, "widest_gap_cm-1": 0, "zero_point_energy_meV_per_atom": 33.0, "vibrational_free_energy_meV_per_atom": {"50 K": 32, "100 K": 28, "200 K": 7, "298 K": -23, "600 K": -160, "1000 K": -401}, "vibrational_entropy_J_per_K_mol_atoms": {"50 K": 4.5, "100 K": 12.7, "200 K": 25.6, "298 K": 34.5, "600 K": 51.2, "1000 K": 63.8}, "isochoric_heat_capacity_J_per_K_mol_atoms": {"50 K": 8.3, "100 K": 15.5, "200 K": 21.2, "298 K": 23.1, "600 K": 24.4, "1000 K": 24.8}, "isochoric_specific_heat_at_298_K_J_per_g_K": 0.295, "mean_on_site_force_constant_N_per_m": {"Sr": 96, "Ca": 76, "Bi": 66, "N": 104}, "rms_displacement_along_one_axis_at_298_K_Å": {"Sr": 0.091, "Ca": 0.104, "Bi": 0.093, "N": 0.084}, "rms_displacement_along_one_axis_at_0_K_Å": {"Sr": 0.042, "Ca": 0.054, "Bi": 0.035, "N": 0.061}, "rms_displacement_by_axis_at_298_K_Å": {"Sr": {"c": 0.076, "perpendicular to c": 0.097}, "Ca": {"c": 0.113, "perpendicular to c": 0.099}, "Bi": {"c": 0.103, "perpendicular to c": 0.088}, "N": {"c": 0.081, "perpendicular to c": 0.086}}}, "structure": {"cell": {"a": 4.905, "c": 5.155}, "sites": [["Sr", "1a", 0, 0, 0], ["Ca", "2e", 0, 0.5, 0.5], ["Bi", "1c", 0.5, 0.5, 0], ["N", "1b", 0, 0, 0.5]], "relaxed_in": "r²SCAN+rVV10", "starting_structure": "a calculated one from the Alexandria database"}, "ground_state": {"method": "r²SCAN+rVV10", "program": "dft", "energy_above_hull_meV_per_atom": 20, "magnetic_order": "none"}, "notes_on_the_results": {"notes": ["The zone's boundary is listed only where a wave doubles the cell. The softest mode there has 43% of its kinetic energy on Sr, 38% on Bi and 19% on Ca, and moves the atoms mostly perpendicular to c. Sr moves furthest.", "The spectrum has no gap wider than 6 cm⁻¹."]}, "run_times": {"this_property": ["r²SCAN+rVV10 single point (5 atoms, 432 k-points): 10 s on 4 vCPUs (AMD EPYC).", "r²SCAN+rVV10 single point, 25 runs: from 9 s (5 atoms, 432 k-points) to 37 s (20 atoms, 108 k-points) on 16 vCPUs, summing to 8.1 min.", "r²SCAN DFPT permittivity and Born charges with their ground state (5 atoms, 320 k-points, 3,211-point k-mesh for the density and further k-points of its own for the field's response): 25 s on 16 vCPUs (AMD EPYC).", "phonopy, phonon spectrum and thermal properties from given force constants (5 atoms): 2 s on 4 vCPUs (AMD EPYC).", "phonopy, phonon density of states from given force constants (5 atoms): 2 s on 4 vCPUs (AMD EPYC).", "phonopy, phonon dispersion from given force constants (5 atoms): 2 s on 4 vCPUs (AMD EPYC).", "Together these used 2.3 vCPU-hours."]}}